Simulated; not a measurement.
{"formula": "Sc2ZrPt", "space_group": "Cmcm", "property": "plasma frequency and Fermi velocity", "method": {"name": "r²SCAN", "program": "The DFT code and BoltzTraP2 26.3.1", "known_error": "In our tests on 28 metals, its plasma frequencies missed the measured ones by 13% in the median and were mostly too high, most of all in the magnets Fe and FeSn, at 1.7 and 2.6 times the measured."}, "notes": ["BoltzTraP2 interpolated the bands from 551 irreducible k-points. The sums over the Fermi surface are at 300 K, without spin–orbit coupling. The plasma frequency is Drude's, unscreened. All electrons are taken to have one mean free path λ, which isn't calculated. Correlations that make electrons heavier are left out.", "These are the figures of the magnetic order that is given, and can change much with that order."], "caution": "The crystal's structure or ground state is in some doubt; see the notes after the results.", "structure": {"cell": {"a": 3.428, "b": 11.435, "c": 8.781}, "sites": [["Sc", "8f", 0, 0.1326, 0.0622], ["Zr", "4c", 0, 0.4404, 0.25], ["Pt", "4c", 0, 0.7478, 0.25]], "relaxed_in": "r²SCAN", "starting_structure": "a calculated one from the Alexandria database"}, "values": {"plasma_frequency_eV": 2.78, "rms_fermi_velocity_1e5_m_per_s": 2.36, "resistivity_times_mean_free_path_1e-16_ohm_m2": 16.4, "lowest_plasma_frequency_eV": 1.94, "highest_plasma_frequency_eV": 3.72, "resistivity_times_mean_free_path_along_best_axis_1e-16_ohm_m2": 9.92, "resistivity_times_mean_free_path_along_worst_axis_1e-16_ohm_m2": 31.1, "spin_polarisation_of_current_percent": -8}, "ground_state": {"method": "r²SCAN", "program": "dft", "energy_above_hull_meV_per_atom": 110, "magnetic_order": "ferromagnetic", "kind_of_order_is_decided_in_this_method": false}, "notes_on_the_results": {"notes": ["The plasma frequency is 3.72 eV along a, 2.36 along c and 1.94 along b, with a root mean square of 2.78.", "The resistivity times λ is 9.92 × 10⁻¹⁶ Ω m² along a, 20.0 along c and 31.1 along b, with a harmonic mean of 16.4.", "The mean plasma frequency is 1.88 eV for the majority spin and 2.04 eV for the minority spin, which add in squares. In these sums the two spins have 0.62 and 0.52 states per eV and atom, with root-mean-square velocities of 2.16 and 2.56 × 10⁵ m/s. With one relaxation time, the current's spin polarisation is 8%, in favour of the minority spin.", "The remaining notes are on the crystal's structure and ground state.", "The magnetic order is undecided, since the lowest states are too close to rank with confidence. DFT often gives a metal weak moments that the real one lacks, so this one's may not be real."]}, "run_times": {"this_property": ["r²SCAN single point with band energies, 5 runs (8 atoms, 576 k-points, spin-polarised): from 22 s to 54 s (both of those: bands at 320 k-points) on 16 vCPUs, summing to 3.2 min.", "BoltzTraP2, band interpolation and Boltzmann transport, 3 runs (8 atoms): from 7 s (16 bands, 88 irreducible k-points) to 9 s (17 bands, 551 irreducible k-points) on 4 vCPUs (AMD EPYC), summing to 23 s.", "Together these used 52 vCPU-minutes."]}}